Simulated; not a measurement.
{"material": "amorphous Be₀.₅Hf₀.₅O₀.₉₁N₀.₃₉ on Si", "family": "amorphous insulators on silicon, germanium and other cubic channels", "design": {"channel": "Si", "host": "Hf", "guest": "Be", "share": 0.5, "nitrogen": 0.3}, "what": "one cell of amorphous Be₀.₅Hf₀.₅O₀.₉₁N₀.₃₉", "formula": "Be26Hf26N20O48", "method": "Quenched from the melt with the learned potential PET-MAD, which also gave the vibrations, and relaxed with its cell in r²SCAN (our DFT code). The gap with vibrations is from one snapshot, so its difference from the gap at rest is noisy. A gap is at Γ. It passes over one filled level for every 20 anions, and up to as many empty ones that are spread over fewer than ten atoms. The optical permittivity is from r²SCAN in VASP.", "check_against_measurements": {"summary": "This method failed its check, against internal photoemission from one group on 12 channels and photoemission from seven groups on silicon. Between channels, a change in the insulator's conduction edge over the channel's valence edge was 0.68 eV off (root mean square), where 0.5 was allowed and predicting no change gives 0.70. A change of insulator was 0.69 eV off for electrons, against 0.64, and 0.87 for holes, against 0.92. Without silica, both were about twice as far off as predicting no change. Against internal photoemission, the conduction edges of insulators other than silica lay 0.5 eV too low on silicon, on average, and 0.5 eV too high on germanium. Barriers for holes were 0.7 eV too high on average, and Al₂O₃'s and HfO₂'s on silicon 0.9 to 2.3 eV too high. Nine of the alloy channels weren't compared, SiGe among them. The channel's gap, which the barrier for electrons subtracts, is unchecked, as are the density, the permittivity and the bonds.", "properties": {}}, "caveats": ["By our own rule, a cell is partly crystallised if its cations' strongest Bragg peak is over half a perfect crystal's. Glassy ones have 0.15 to 0.4 of it, and some lie between.", "The hybrid's gaps of these glasses can miss those of real films by about 2 eV either way. Silica's is 9.9 eV against a measured 8.9 (Afanas'ev and Stesmans, 2000)."], "quench_ps": 14.1, "partly_crystallised": false, "density_g_cm3": 7.11, "optical_permittivity_zz": 4.307, "gap_ev": {"r2scan": 3.363, "hse06": 4.195, "dielectric_dependent_pbe0": 4.792, "dielectric_dependent_pbe0_with_vibrations": 4.733}, "cations": {"Be": {"anions_around": 3.423, "median_bond_angstrom": 1.607}, "Hf": {"anions_around": 6.077, "median_bond_angstrom": 2.155}}, "largest_force_left_ev_angstrom": 0.058, "structure_from_learned_potential": {"lattice_angstrom": [[11.121, 0.0, 0.0], [0.0, 11.121, 0.0], [0.0, 0.0, 11.121]], "sites_fractional": [["Hf", 0.9468, 0.3979, 0.9235], ["Be", 0.1287, 0.9377, 0.7986], ["Hf", 0.5685, 0.8086, 0.1761], ["Be", 0.084, 0.6626, 0.2167], ["Hf", 0.7434, 0.0389, 0.0957], ["O", 0.2254, 0.6781, 0.5412], ["O", 0.1808, 0.9764, 0.05], ["O", 0.8112, 0.7411, 0.909], ["O", 0.8715, 0.4445, 0.0754], ["Hf", 0.9518, 0.1195, 0.2632], ["N", 0.7271, 0.6996, 0.1837], ["Be", 0.7306, 0.9845, 0.3868], ["O", 0.6682, 0.1743, 0.7405], ["N", 0.4633, 0.9887, 0.6072], ["Hf", 0.0074, 0.0733, 0.975], ["Be", 0.1784, 0.8206, 0.5739], ["O", 0.6216, 0.4606, 0.7329], ["Be", 0.2648, 0.9834, 0.6198], ["N", 0.9733, 0.7018, 0.1271], ["Hf", 0.868, 0.8267, 0.2467], ["N", 0.5398, 0.1295, 0.2046], ["N", 0.9913, 0.511, 0.5728], ["N", 0.6108, 0.9124, 0.0415], ["Hf", 0.8317, 0.9023, 0.8054], ["O", 0.2071, 0.6924, 0.9798], ["N", 0.9239, 0.9676, 0.1241], ["Hf", 0.4774, 0.8833, 0.7707], ["O", 0.2081, 0.3375, 0.3653], ["Hf", 0.2973, 0.8697, 0.3026], ["N", 0.0158, 0.8983, 0.8823], ["O", 0.0433, 0.8043, 0.5472], ["O", 0.1101, 0.5622, 0.3102], ["Hf", 0.8658, 0.4038, 0.4855], ["O", 0.4094, 0.9085, 0.1683], ["O", 0.13, 0.453, 0.9938], ["O", 0.9178, 0.5492, 0.8193], ["N", 0.9501, 0.2683, 0.394], ["O", 0.4865, 0.4768, 0.5552], ["Be", 0.2124, 0.475, 0.3395], ["Hf", 0.5287, 0.5102, 0.0702], ["O", 0.7872, 0.3456, 0.8525], ["Hf", 0.8179, 0.629, 0.0471], ["Hf", 0.1744, 0.2277, 0.7443], ["Be", 0.4496, 0.4571, 0.293], ["Be", 0.1673, 0.5689, 0.9188], ["Hf", 0.0427, 0.6426, 0.4654], ["Be", 0.2649, 0.0483, 0.9477], ["Be", 0.2303, 0.0696, 0.418], ["Hf", 0.8626, 0.8482, 0.529], ["O", 0.3863, 0.9947, 0.8936], ["O", 0.6917, 0.1216, 0.4379], ["O", 0.2495, 0.3766, 0.6328], ["O", 0.0317, 0.2153, 0.6523], ["Be", 0.3998, 0.1267, 0.5855], ["O", 0.6194, 0.1427, 0.9753], ["N", 0.3119, 0.1719, 0.0669], ["Be", 0.8455, 0.6673, 0.7952], ["Be", 0.5634, 0.8133, 0.5109], ["O", 0.2707, 0.1175, 0.6486], ["O", 0.1631, 0.0707, 0.8502], ["O", 0.5419, 0.3617, 0.9157], ["N", 0.8806, 0.7016, 0.3906], ["Be", 0.0961, 0.2602, 0.403], ["Be", 0.2353, 0.5005, 0.695], ["O", 0.1371, 0.5429, 0.7798], ["Be", 0.7587, 0.2757, 0.7311], ["Be", 0.6194, 0.4964, 0.6004], ["N", 0.8521, 0.0024, 0.6459], ["O", 0.0746, 0.1605, 0.1343], ["O", 0.415, 0.7398, 0.8691], ["O", 0.718, 0.5334, 0.517], ["Hf", 0.3679, 0.3415, 0.4827], ["O", 0.8253, 0.0605, 0.9202], ["Hf", 0.0862, 0.8177, 0.0359], ["O", 0.3507, 0.1583, 0.4416], ["Be", 0.7879, 0.3631, 0.1657], ["Be", 0.6704, 0.4373, 0.8646], ["N", 0.8938, 0.981, 0.3871], ["Hf", 0.4547, 0.3824, 0.7451], ["Hf", 0.9321, 0.1337, 0.5347], ["O", 0.364, 0.5529, 0.7159], ["O", 0.2541, 0.0524, 0.2703], ["Be", 0.2001, 0.0902, 0.1398], ["O", 0.8129, 0.2816, 0.602], ["Be", 0.6745, 0.0899, 0.851], ["Be", 0.395, 0.6131, 0.8321], ["O", 0.3757, 0.5281, 0.9473], ["Be", 0.4008, 0.9104, 0.5005], ["N", 0.448, 0.7942, 0.4076], ["Be", 0.6104, 0.2784, 0.0049], ["O", 0.1028, 0.1236, 0.4323], ["O", 0.5512, 0.5475, 0.2577], ["N", 0.7709, 0.417, 0.3101], ["O", 0.2104, 0.8857, 0.7013], ["Hf", 0.6544, 0.0375, 0.6106], ["O", 0.5075, 0.7451, 0.6281], ["O", 0.3852, 0.4028, 0.1566], ["Hf", 0.3852, 0.2026, 0.2513], ["O", 0.8423, 0.7535, 0.6901], ["O", 0.7056, 0.9307, 0.2544], ["O", 0.3117, 0.3116, 0.8461], ["N", 0.2581, 0.9305, 0.4787], ["Hf", 0.654, 0.243, 0.3031], ["O", 0.6696, 0.5456, 0.9618], ["N", 0.4921, 0.3265, 0.3492], ["Be", 0.0137, 0.5397, 0.7117], ["O", 0.3419, 0.5159, 0.3806], ["O", 0.4608, 0.2526, 0.6236], ["Be", 0.3578, 0.6931, 0.9937], ["O", 0.6438, 0.3556, 0.1175], ["Hf", 0.7138, 0.5812, 0.3402], ["O", 0.1678, 0.7765, 0.2262], ["Hf", 0.4772, 0.0362, 0.0495], ["O", 0.0346, 0.2464, 0.896], ["Hf", 0.3969, 0.6417, 0.5228], ["Hf", 0.281, 0.3531, 0.0155], ["N", 0.6832, 0.8849, 0.4955], ["O", 0.4581, 0.6827, 0.0942], ["N", 0.8032, 0.1952, 0.1846], ["N", 0.6451, 0.9472, 0.7864]]}, "structure_after_r2scan": {"lattice_angstrom": [[11.236, -0.074, -0.101], [-0.074, 11.029, 0.02], [-0.101, 0.02, 11.164]], "sites_fractional": [["Hf", 0.9469, 0.3978, 0.9259], ["Be", 0.1245, 0.9419, 0.7979], ["Hf", 0.5707, 0.8081, 0.1749], ["Be", 0.085, 0.6637, 0.2184], ["Hf", 0.7443, 0.0416, 0.0978], ["O", 0.2243, 0.6803, 0.5417], ["O", 0.1801, 0.9751, 0.049], ["O", 0.8146, 0.7383, 0.9115], ["O", 0.8728, 0.4429, 0.0767], ["Hf", 0.9595, 0.1182, 0.2625], ["N", 0.729, 0.699, 0.1844], ["Be", 0.732, 0.9829, 0.3873], ["O", 0.67, 0.1758, 0.7418], ["N", 0.468, 0.9888, 0.6056], ["Hf", 0.007, 0.0736, 0.9732], ["Be", 0.1741, 0.8209, 0.5718], ["O", 0.619, 0.4642, 0.7348], ["Be", 0.2452, 0.9901, 0.6143], ["N", 0.9735, 0.7042, 0.1305], ["Hf", 0.8684, 0.8267, 0.2489], ["N", 0.5423, 0.1298, 0.2044], ["N", 0.9941, 0.5113, 0.5766], ["N", 0.6098, 0.9115, 0.0396], ["Hf", 0.8274, 0.9013, 0.8077], ["O", 0.2065, 0.6908, 0.9795], ["N", 0.9224, 0.9712, 0.127], ["Hf", 0.4766, 0.8851, 0.7705], ["O", 0.2041, 0.342, 0.3723], ["Hf", 0.3001, 0.8703, 0.3011], ["N", 0.0136, 0.9008, 0.8823], ["O", 0.0392, 0.8042, 0.5456], ["O", 0.1102, 0.5645, 0.3128], ["Hf", 0.8661, 0.405, 0.4907], ["O", 0.4141, 0.9082, 0.17], ["O", 0.1316, 0.449, 0.9938], ["O", 0.9273, 0.5511, 0.8229], ["N", 0.9471, 0.2714, 0.3984], ["O", 0.4869, 0.4795, 0.554], ["Be", 0.2124, 0.4779, 0.3411], ["Hf", 0.5292, 0.5101, 0.0701], ["O", 0.7853, 0.3516, 0.8545], ["Hf", 0.8185, 0.6269, 0.0511], ["Hf", 0.1749, 0.2266, 0.7404], ["Be", 0.4498, 0.4589, 0.2924], ["Be", 0.1696, 0.5655, 0.9188], ["Hf", 0.0428, 0.6424, 0.4666], ["Be", 0.2661, 0.0509, 0.9483], ["Be", 0.228, 0.0714, 0.4094], ["Hf", 0.8566, 0.8413, 0.5328], ["O", 0.3842, 0.9948, 0.8927], ["O", 0.6998, 0.1236, 0.44], ["O", 0.2525, 0.3755, 0.6314], ["O", 0.0434, 0.1834, 0.641], ["Be", 0.4009, 0.1253, 0.5857], ["O", 0.6208, 0.1436, 0.9754], ["N", 0.3137, 0.1685, 0.0637], ["Be", 0.8517, 0.6663, 0.8], ["Be", 0.5562, 0.8203, 0.5147], ["O", 0.2765, 0.1184, 0.651], ["O", 0.1642, 0.0738, 0.8518], ["O", 0.5412, 0.3619, 0.9168], ["N", 0.8785, 0.6981, 0.3929], ["Be", 0.0924, 0.2633, 0.4035], ["Be", 0.2376, 0.4987, 0.6944], ["O", 0.1428, 0.5383, 0.7804], ["Be", 0.7613, 0.2769, 0.7351], ["Be", 0.6175, 0.4996, 0.6027], ["N", 0.8464, 0.9983, 0.6471], ["O", 0.0783, 0.1613, 0.1307], ["O", 0.4105, 0.7406, 0.8682], ["O", 0.7168, 0.5296, 0.5189], ["Hf", 0.3688, 0.3412, 0.4803], ["O", 0.8236, 0.0609, 0.9216], ["Hf", 0.0879, 0.8151, 0.034], ["O", 0.3488, 0.1584, 0.4398], ["Be", 0.7911, 0.3614, 0.1673], ["Be", 0.6684, 0.4398, 0.8658], ["N", 0.8918, 0.9789, 0.3894], ["Hf", 0.4545, 0.3809, 0.7439], ["Hf", 0.9219, 0.1285, 0.5298], ["O", 0.365, 0.5528, 0.7146], ["O", 0.2581, 0.0511, 0.2657], ["Be", 0.2022, 0.0892, 0.1366], ["O", 0.8219, 0.2814, 0.6104], ["Be", 0.6771, 0.0912, 0.8526], ["Be", 0.3933, 0.6126, 0.8314], ["O", 0.3737, 0.5278, 0.946], ["Be", 0.3931, 0.9123, 0.5047], ["N", 0.4407, 0.797, 0.4136], ["Be", 0.6112, 0.2796, 0.0058], ["O", 0.0995, 0.1232, 0.4087], ["O", 0.5514, 0.5495, 0.2571], ["N", 0.7719, 0.4186, 0.3108], ["O", 0.1989, 0.8907, 0.6974], ["Hf", 0.6541, 0.0376, 0.6109], ["O", 0.5048, 0.7471, 0.6319], ["O", 0.388, 0.4004, 0.1544], ["Hf", 0.3899, 0.2006, 0.2481], ["O", 0.8406, 0.75, 0.6932], ["O", 0.7065, 0.9299, 0.2538], ["O", 0.3143, 0.3098, 0.8454], ["N", 0.2523, 0.9341, 0.4774], ["Hf", 0.6561, 0.2458, 0.3029], ["O", 0.6683, 0.5472, 0.9641], ["N", 0.4929, 0.3263, 0.3488], ["Be", 0.0193, 0.5404, 0.7156], ["O", 0.3435, 0.5177, 0.3783], ["O", 0.4627, 0.2523, 0.622], ["Be", 0.3571, 0.6914, 0.992], ["O", 0.6456, 0.3556, 0.1188], ["Hf", 0.7133, 0.5804, 0.3425], ["O", 0.1714, 0.7764, 0.223], ["Hf", 0.4789, 0.0349, 0.0461], ["O", 0.0266, 0.2458, 0.8853], ["Hf", 0.3943, 0.6429, 0.525], ["Hf", 0.283, 0.3518, 0.0129], ["N", 0.6802, 0.8838, 0.4936], ["O", 0.4586, 0.6821, 0.0915], ["N", 0.806, 0.1975, 0.1869], ["N", 0.6441, 0.9479, 0.7877]]}, "run_times": ["r²SCAN and HSE06 on the channel's crystal in our DFT code (8 atoms): 26 s on 16 vCPUs (Intel Xeon).", "melt, quench and vibrations of the glass with PET-MAD, 6 runs (120 atoms): 2,384 to 2,789 s each on 4 vCPUs (AMD EPYC).", "r²SCAN relaxation of the glass in our DFT code, 6 runs (120 atoms): 161 to 2,088 s each on 16 vCPUs (AMD EPYC, Intel Xeon).", "levels of the glass in our DFT code, once with HSE06 and twice with dielectric-dependent PBE0, 6 runs (120 atoms): 482 to 999 s each on 16 vCPUs (AMD EPYC, Intel Xeon).", "melt and quench of the insulator on the channel with PET-MAD, 10 runs (240 atoms): 552 to 3,649 s each on 16 vCPUs (AMD EPYC, Intel Xeon).", "r²SCAN relaxation of the stack in our DFT code, 10 runs (240 atoms): 148 to 358 s each on 16 vCPUs (AMD EPYC, Intel Xeon)."]}